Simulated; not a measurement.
{"formula": "La4Cu2N", "space_group": "C2/m", "property": "relaxed structure and formation energy", "method": {"name": "r²SCAN", "program": "dft", "known_error": "On alloys and other crystals with few anions or none in our tests, it missed measured formation enthalpies by 0.05 eV per atom and volumes by 1.5% on average. Its competing phases and elements may have used one too. Put on one zero, their energies agreed within 0.13 meV per atom in nine of ten, but about one magnetic run in fifty ended in another state."}, "notes": ["A learned potential took the relaxation's first steps, and DFT finished it. No distortion of lower symmetry was looked for, except any that an order of spins or orbitals brings, so the crystal may be unstable against one.", "The hull is built from a list of measured and predicted phases of these elements, in the same method. Most of those were relaxed by a learned potential and then loosely by DFT, which in a few left the potential's cell as it was.", "In our tests the cohesive energies of 22 transition metals missed by 0.4 eV per atom on average, and a compound carries its elements' errors in proportion.", "The states at the Fermi level are averaged over about 0.1 eV.", "A label such as La1 counts that element's sites, in the structure's order.", "The formation energy is relative to double hcp La, fcc Cu and N₂ molecules.", "Our list of phases has no other structure of this formula, so none was compared."], "caution": "Some of these results are doubtful; see the notes after them.", "values": {"formation_energy_eV_per_atom": -0.513, "energy_above_hull_meV_per_atom": 34, "cohesive_energy_eV_per_atom": 4.56, "band_gap_eV": 0.0, "states_at_fermi_level_per_eV_per_atom": 0.65, "unenhanced_sommerfeld_coefficient_mJ_per_K2_per_mol_of_atoms": 1.54, "density_g_per_cm3": 6.62, "volume_Å3_per_atom": 24.97, "magnetic_order": "ferromagnetic", "kind_of_order_is_decided_in_this_method": false, "net_moment_μB_per_formula_unit": 1.13, "dimensions_of_bonding": 3, "is_polar": false, "nearest_neighbours_Å": {"La–N": 2.57, "Cu–Cu": 2.64}, "neighbours": {"La1": "1 N at 2.57 Å, 4 Cu (2 at 3.00 and 2 at 3.18 Å) and 10 La at 3.65 to 4.04 Å", "La2": "2 N at 2.60 Å (96° apart), 3 Cu (1 at 3.06 and 2 at 3.25 Å) and 10 La at 3.47 to 3.94 Å", "Cu": "1 Cu at 2.64 Å and 7 La at 3.00 to 3.25 Å", "N": "6 La (2 at 2.57 and 4 at 2.60 Å) [NLa₆ octahedron, angles 84 to 96°]"}, "lowest_mixture_of_other_formulas": [{"formula": "La3CuN", "space_group": "Pnma", "share_of_atoms": 0.714, "formation_energy_eV_per_atom": -0.701, "structure_is_by_analogy": true}, {"formula": "LaCu", "space_group": "Pnma", "share_of_atoms": 0.286, "formation_energy_eV_per_atom": -0.162, "structure_is_from": "the Materials Project"}], "energy_above_that_mixture_meV_per_atom": 34}, "structure": {"cell": {"a": 13.309, "b": 3.873, "c": 8.34, "beta": 125.59}, "sites": [["La", "4i", 0.0876, 0, 0.3676], ["La", "4i", 0.3512, 0, 0.939], ["Cu", "4i", 0.3869, 0, 0.3362], ["N", "2a", 0, 0, 0]], "relaxed_in": "r²SCAN", "before_relaxation": {"source": "a calculated one from the Alexandria database", "space_group": "C2/m", "cell": {"a": 13.056, "b": 3.898, "c": 8.338, "beta": 125.02}, "sites": [["La", "4i", 0.0835, 0, 0.3548], ["La", "4i", 0.3472, 0, 0.9339], ["Cu", "4i", 0.3828, 0, 0.3373], ["N", "2a", 0, 0, 0]]}}, "notes_on_the_results": {"notes": ["The relaxed crystal is itself among the listed phases, one from Alexandria.", "The magnetic order is undecided, since a rougher run with opposed spins, which are slight within the atomic spheres, ended near or below parallel spins and wasn't followed up. DFT often gives a metal weak moments that the real one lacks, so this one's may not be real."]}, "run_times": {"relaxation_and_ground_state": ["The learned potential PET-MAD, first guess at the structure, which DFT may not use (7 atoms): 12 s on 4 vCPUs (AMD EPYC).", "r²SCAN single point, 10 runs: from 8 s (7 atoms, 200 k-points, light settings) to 69 s (14 atoms, 100 k-points, spin-polarised, light settings) on 4 vCPUs, summing to 5.0 min.", "r²SCAN single point, 2 runs (spin-polarised): 18 s (7 atoms, 540 k-points) and 32 s (14 atoms, 120 k-points, light settings) on 16 vCPUs.", "r²SCAN relaxation, 2 runs (7 atoms, 240 k-points): 8 s (6 steps) and 28 s (spin-polarised, 7 steps) on 16 vCPUs (AMD EPYC).", "r²SCAN single point with band energies (7 atoms, 540 k-points, bands at 333 k-points, spin-polarised): 31 s on 16 vCPUs (AMD EPYC).", "Together these used 52 vCPU-minutes."]}}